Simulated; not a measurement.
{"formula": "La3Mg2In3", "space_group": "Immm", "property": "magnetic ground state among collinear orders", "method": {"name": "r²SCAN", "program": "dft", "known_error": "On metals with no moment on V to Ni or in an f shell in our tests, it told rightly whether a magnet has a net moment or is an antiferromagnet in 4 of 7, gave moments to 7 of 18 that have no magnetic order, and made weak magnets' moments several times too large. Its competing phases and elements may have used any of our builds. Put on one zero, their energies agreed within 0.13 meV per atom in nine of ten, but about one magnetic run in fifty ended in another state."}, "notes": ["The moments are spins alone, and a site's is that within a sphere whose radius is about 0.4 of its atom's shortest bond.", "A label such as La1 counts that element's sites, in the structure's order."], "caution": "Some of these results are doubtful; see the notes after them.", "values": {"magnetic_order": "antiferromagnetic", "kind_of_order_is_decided_in_this_method": true, "net_moment_μB_per_formula_unit": 0.0, "site_moments_μB": {"La1": [0.27, -0.27], "La2": [0.12, -0.12]}, "list_of_orders": [{"order": "the ground state's order (spins opposed in none of the La1–La1 pairs at 4.72 Å, none at 5.09 Å and all at 9.99 Å)", "energy_meV_per_magnetic_atom": -11.6}, {"order": "spins opposed in all of the La1–La1 pairs at 4.72 Å, all at 5.09 Å and half at 9.99 Å", "energy_meV_per_magnetic_atom": -8.4}, {"order": "spins opposed in none of the La1–La1 pairs at 4.72 Å, all at 5.09 Å and half at 9.99 Å", "energy_meV_per_magnetic_atom": -3.1}, {"order": "parallel spins", "energy_meV_per_magnetic_atom": 0}]}, "structure": {"cell": {"a": 4.716, "b": 5.093, "c": 18.727}, "sites": [["La", "2a", 0, 0, 0], ["La", "4j", 0.5, 0, 0.3685], ["Mg", "4i", 0, 0, 0.2448], ["In", "2c", 0.5, 0.5, 0], ["In", "4j", 0.5, 0, 0.1451]], "relaxed_in": "r²SCAN", "starting_structure": "a calculated one from the Alexandria database"}, "ground_state": {"method": "r²SCAN", "program": "dft", "energy_above_hull_meV_per_atom": 116}, "notes_on_the_results": {"notes": ["By their coarse meshes of k-points, the list's energies can be several meV off.", "Spins are parallel out to 9.43 Å, and opposed in all of the La1–La1 pairs at 9.99 Å and in none at 10.19 Å. The spins form alternating (001) layers, 9.4 Å apart. DFT often gives a metal weak moments that the real one lacks, so this one's may not be real.", "This is the lowest state found from six collinear starts. The list's distances and energies, per magnetic atom, are from rougher runs with fewer k-points, on the structure relaxed from parallel spins. With the full k-points, and relaxed only where that promised a gain, this state lies 9.9 meV per magnetic atom below parallel spins. Relaxing this order promised next to no gain, so its structure is the one to which the parallel start relaxed. The list leaves out further states, from +1.1 up. The atoms that count as magnetic here are 1/3 of the La."]}}